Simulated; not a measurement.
{"formula": "Sr2RhSbO6", "space_group": "P2_1/c", "property": "large polarons", "method": {"name": "r²SCAN, by Fröhlich's model and Feynman's solution of it, from the band masses, the Born charges and the vibrations at Γ", "program": "dft", "known_error": "In our tests on six simple semiconductors and halides, the electrons' coupling lay within 20% of the value that follows from measurements in five (listed by Devreese, arXiv:cond-mat/0004497) and was half of it in CuCl (whose measured phonon we took from memory), and holes, edges of d or f bands and compounds of Pb, Bi or Po weren't tested."}, "notes": ["Spin–orbit coupling is left out. Where an edge is made of the levels of Sb, other than s levels, it can change that carrier's mass severalfold, and the other values change with the mass.", "Masses are in electron masses, at the polar phonons' energy from each band edge, and α is the Fröhlich coupling. The model leaves out short-range forces, which can trap a carrier whatever its α.", "Here k is in the reciprocal vectors of the cell that is given."], "caution": "Some of these results are doubtful; see the notes after them.", "values": {"electron_frohlich_coupling": null, "electron_polaron_binding_meV": null, "electron_polaron_mass_m_e": null, "hole_frohlich_coupling": null, "hole_polaron_binding_meV": null, "hole_polaron_mass_m_e": null, "mean_longitudinal_polar_phonon_meV": 56}, "structure": {"cell": {"a": 5.649, "b": 5.61, "c": 9.743, "beta": 125.35}, "sites": [["Sr", "4e", 0.2438, 0.0292, 0.7491], ["Rh", "2a", 0, 0, 0], ["Sb", "2d", 0.5, 0, 0.5], ["O", "4e", 0.1867, 0.2125, 0.464], ["O", "4e", 0.253, 0.7211, 0.464], ["O", "4e", 0.3238, 0.0086, 0.255]], "relaxed_in": "r²SCAN", "starting_structure": "a calculated one from the Alexandria database"}, "ground_state": {"method": "r²SCAN", "program": "dft", "energy_above_hull_meV_per_atom": 19, "magnetic_order": "none"}, "notes_on_the_results": {"notes": ["ε∞ is 6.38 and ε₀ is 15.1, and 1/ε∞ − 1/ε₀, as a mean over directions, is 0.0904. The longitudinal polar modes that screen most lie between 22 and 86 meV. One mean stands for them only roughly.", "Electrons, at Γ: the conductivity mass is 1.5, and α uses ⟨√m⟩² = 1.5. Summed over the polar modes, α is 1.75, and with a mean phonon of 56 meV the length √(ħ/2mω) is 6.8 Å. The polaron is bound by 101 meV, and its mass is 2.0. None of these numbers for the electrons counts as a value, since in r²SCAN another valley at a point near k = (0.5, 0.5, −0.5), or a flat stretch of the band, lies within 0.05 eV of their edge, and the model leaves that out.", "Holes, at the zone-boundary point k = (0.5, 0.5, −0.5): the conductivity mass is 2.0, and α uses ⟨√m⟩² = 2.0, over 2 bands. Summed over the polar modes, α is 2.03, and with a mean phonon of 56 meV the length √(ħ/2mω) is 5.8 Å. That is only a few atomic spacings, so the model's values are rough, and the carrier may well trap itself and hop. The polaron is bound by 118 meV, and its mass is 2.9. The bands' mixing, which is left out, would make the polaron heavier. None of these numbers for the holes counts as a value, since in r²SCAN another valley at Γ, or a flat stretch of the band, lies within 0.05 eV of their edge, and the model leaves that out.", "With so narrow a calculated gap, ε∞ and a light band's mass can be far off, and the polarons' values with them.", "The remaining notes are on the crystal's structure and ground state.", "In our tests on compounds of Rh, Ir, Pd, Pt or Au with oxygen or a halogen, so narrow a gap in r²SCAN was typically 45 to 65% narrower than HSE06's, which may itself be too wide."]}, "run_times": {"this_property": ["r²SCAN DFPT Γ-point phonons, permittivity and Born charges with their ground state (20 atoms, 96 k-points, further k-points of its own for the field's response): 2.6 min on 16 vCPUs (Intel Xeon).", "r²SCAN single point with band energies, 3 runs (20 atoms, 96 k-points): from 5 s (bands at 22 k-points) to 28 s (bands at 105 k-points) on 16 vCPUs, summing to 47 s.", "r²SCAN single point with band energies, 3 runs (20 atoms, 96 k-points, bands at 5 k-points): 22 to 26 s each on 4 vCPUs (Intel Xeon), summing to 70 s.", "Together these used 58 vCPU-minutes."]}}